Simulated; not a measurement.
{"formula": "NiFeCl5", "space_group": "C2/c", "property": "magnetic ground state among collinear orders", "method": {"name": "r²SCAN+U+rVV10 (U = 2.4 eV on Ni and 2.5 eV on Fe)", "program": "dft", "known_error": "On oxides and halides with a U in our tests, it told rightly whether a magnet has a net moment or is an antiferromagnet in 158 of 184, missed measured ordered moments by 0.3 μB on average, and gave an order to 10 of 11 that really have none. Its competing phases and elements may have used any of our builds. Put on one zero, their energies agreed within 0.13 meV per atom in nine of ten, but about one magnetic run in fifty ended in another state."}, "notes": ["The moments are spins alone, and a site's is that within a sphere whose radius is about 0.4 of its atom's shortest bond.", "A label such as Cl1 counts that element's sites, in the structure's order.", "In our tests on five chlorides and bromides, the gap in r²SCAN with a U was up to 1.5 eV too narrow."], "caution": "Some of these results are doubtful; see the notes after them.", "structure": {"cell": {"a": 7.41, "b": 11.166, "c": 8.621, "beta": 111.45}, "sites": [["Ni", "4a", 0, 0, 0], ["Fe", "4e", 0, 0.2941, 0.25], ["Cl", "4e", 0, 0.9163, 0.25], ["Cl", "8f", 0.1658, 0.1804, 0.1391], ["Cl", "8f", 0.1799, 0.4139, 0.4538]], "relaxed_in": "r²SCAN+U+rVV10 (U = 2.4 eV on Ni and 2.5 eV on Fe)", "starting_structure": "a calculated one from the Alexandria database"}, "values": {"magnetic_order": "ferrimagnetic", "kind_of_order_is_decided_in_this_method": true, "net_moment_μB_per_formula_unit": 3.0, "magnetisation_T": 0.21, "site_moments_μB": {"Ni": -1.65, "Fe": 3.89, "Cl1": -0.06, "Cl2": 0.11, "Cl3": 0.1}, "list_of_orders": [{"order": "the ground state's order (spins opposed in all of the Fe–Ni pairs at 3.93 Å, all at 4.22 Å, none of the Ni–Ni pairs at 4.31 Å and none of the Fe–Fe pairs at 4.65 Å)", "energy_meV_per_magnetic_atom": -71}, {"order": "spins opposed in half of the Fe–Ni pairs at 3.93 Å, half at 4.22 Å, all of the Ni–Ni pairs at 4.31 Å and none of the Fe–Fe pairs at 4.65 Å", "energy_meV_per_magnetic_atom": -44}, {"order": "spins opposed in half of the Fe–Ni pairs at 3.93 Å, half at 4.22 Å, all of the Ni–Ni pairs at 4.31 Å and all of the Fe–Fe pairs at 4.65 Å", "energy_meV_per_magnetic_atom": -43}, {"order": "parallel spins", "energy_meV_per_magnetic_atom": 0}]}, "ground_state": {"method": "r²SCAN+U+rVV10", "program": "dft", "energy_above_hull_meV_per_atom": 92}, "notes_on_the_results": {"notes": ["By their coarse meshes of k-points, the list's energies can be several meV off.", "Spins are opposed in all of the Fe–Ni pairs at 3.93 Å and in all at 4.22 Å.", "This is the lowest state found from 23 collinear starts. The list's distances and energies, per Ni or Fe atom, are from rougher runs with fewer k-points, on one structure close to the final one. With the two compared states relaxed and with the full k-points, this state lies 64 meV per Ni or Fe atom below parallel spins. The list leaves out further states, from −41 up."]}}